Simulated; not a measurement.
{"formula": "CaAgP", "space_group": "P-62m", "property": "phonon-limited electrical resistivity", "method": {"name": "An attempt at harmonic phonons and their coupling to the electrons by linear response in r²SCAN, without spin–orbit coupling", "program": "dft", "known_error": "In our tests it gave 0.35 to 1.6 times the measured resistivities of 37 compounds, and typically 0.85 times."}, "caution": "The crystal's structure or ground state is in some doubt; see the notes after the results.", "values": {"resistivity_300K_microohm_cm": null}, "structure": {"cell": {"a": 7.031, "c": 4.184}, "sites": [["Ca", "3f", 0.4119, 0, 0], ["Ag", "3g", 0.7482, 0, 0.5], ["P", "1a", 0, 0, 0], ["P", "2d", "1/3", "2/3", 0.5]], "relaxed_in": "r²SCAN", "starting_structure": "a measured one from the Crystallography Open Database"}, "ground_state": {"method": "r²SCAN", "program": "dft", "energy_above_hull_meV_per_atom": 0, "magnetic_order": "none"}, "notes_on_the_results": {"notes": ["No value is given. On its mesh of k-points, and without spin–orbit coupling, r²SCAN gives it a gap of about 0.2 eV, so the linear response wasn't started. The crystal may be a semiconductor, or a semimetal whose small pockets that mesh misses.", "The remaining notes are on the crystal's structure and ground state.", "The ground state's bands, in r²SCAN, touch or overlap only slightly, and that functional can close a real gap."]}, "run_times": {"this_property": ["r²SCAN single point, 3 runs (9 atoms): from 9 s (96 k-points) to 17 s (360 k-points) on 4 vCPUs (AMD EPYC), summing to 37 s.", "r²SCAN relaxation (9 atoms, 112 k-points, 2 steps): 9 s on 4 vCPUs (AMD EPYC).", "Together these used 3.1 vCPU-minutes."]}}